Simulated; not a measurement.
{"formula": "Pd3PtIn4", "space_group": "R-3m", "property": "relaxed structure and formation energy", "method": {"name": "r²SCAN", "program": "our DFT code", "known_error": "On alloys and other crystals with few anions or none in our tests, it missed measured formation enthalpies by 0.05 eV per atom and volumes by 1.5% on average. Its competing phases and elements may have used any of our builds. Put on one zero, their energies agreed within 0.13 meV per atom in nine of ten, but about one magnetic run in fifty ended in another state."}, "notes": ["A learned potential took the relaxation's first steps, and DFT finished it. No distortion of lower symmetry was looked for, except any that an order of spins or orbitals brings, so the crystal may be unstable against one.", "The values with spin–orbit coupling rest on a further run, with no atom moved. All the others leave it out. In our tests on six compounds, our DFT code and VASP differed by 0.01 eV per atom on average in the coupling's effect on the formation energy.", "The hull is built from a list of measured and predicted phases of these elements, in the same method. Most of those were relaxed by a learned potential and then loosely by DFT, which in a few left the potential's cell as it was.", "In our tests the cohesive energies of 22 transition metals missed by 0.4 eV per atom on average, and a compound carries its elements' errors in proportion.", "The states at the Fermi level are averaged over about 0.1 eV.", "A label such as Pd1 counts that element's sites, in the structure's order.", "The formation energy is relative to fcc Pd (ferromagnetic in r²SCAN, unlike the real metal; the moments lower that metal by about 10 meV per Pd atom), fcc Pt and tetragonal In."], "values": {"formation_energy_eV_per_atom": -0.554, "energy_above_hull_meV_per_atom": 42, "cohesive_energy_eV_per_atom": 4.0, "band_gap_eV": 0.0, "states_at_fermi_level_per_eV_per_atom": 0.32, "unenhanced_sommerfeld_coefficient_mJ_per_K2_per_mol_of_atoms": 0.75, "density_g_per_cm3": 11.55, "volume_Å3_per_atom": 17.5, "magnetic_order": "none", "formation_energy_with_spin_orbit_eV_per_atom": -0.541, "band_gap_with_spin_orbit_eV": 0.0, "states_at_fermi_level_with_spin_orbit_per_eV_per_atom": 0.32, "dimensions_of_bonding": 3, "is_polar": false, "nearest_neighbours_Å": {"Pd–In": 2.79, "Pt–In": 2.83}, "neighbours": {"Pd1": "8 In (6 at 2.83 and 2 at 2.85 Å) and 6 Pd at 3.24 Å", "Pd2": "8 In at 2.79 to 2.89 Å, 3 Pd at 3.24 Å and 3 Pt at 3.31 Å", "Pt": "8 In at 2.83 Å and 6 Pd at 3.31 Å", "In1": "3 Pt at 2.83 Å, 5 Pd (4 at 2.85 and 1 at 2.89 Å) and 6 In (3 at 3.26 and 3 at 3.27 Å)", "In2": "7 Pd (1 at 2.79, 3 at 2.81 and 3 at 2.83 Å), 1 Pt at 2.83 Å and 6 In (3 at 3.27 and 3 at 3.28 Å)"}, "lowest_mixture_of_other_formulas": [{"formula": "Pd13In9", "space_group": "P-3m1", "share_of_atoms": 0.635, "formation_energy_eV_per_atom": -0.588, "structure_is_by_analogy": true}, {"formula": "PtIn2", "space_group": "Fm-3m", "share_of_atoms": 0.346, "formation_energy_eV_per_atom": -0.608, "structure_is_from": "the Materials Project"}, {"formula": "PtIn", "space_group": "P6_3/mmc", "share_of_atoms": 0.019, "formation_energy_eV_per_atom": -0.626, "structure_is_from": "OQMD"}], "energy_above_that_mixture_meV_per_atom": 42}, "structure": {"cell": {"a": 4.621, "c": 22.713}, "sites": [["Pd", "3a", 0, 0, 0], ["Pd", "6c", 0, 0, 0.2527], ["Pt", "3b", 0, 0, 0.5], ["In", "6c", 0, 0, 0.1254], ["In", "6c", 0, 0, 0.3755]], "relaxed_in": "r²SCAN", "before_relaxation": {"source": "a calculated one from the Alexandria database", "space_group": "R-3m", "cell": {"a": 4.66, "c": 23.011}, "sites": [["Pd", "3a", 0, 0, 0], ["Pd", "6c", 0, 0, 0.2526], ["Pt", "3b", 0, 0, 0.5], ["In", "6c", 0, 0, 0.1252], ["In", "6c", 0, 0, 0.3756]]}}, "notes_on_the_results": {"notes": ["Another structure of this formula, one from OQMD in space group R3, lies 17 meV per atom below the crystal. That structure has a formation energy of −0.571 eV per atom and 17.9 Å³ per atom, and is listed with 8 atoms in its primitive cell. On its own mesh of k-points, that structure's gap is zero in r²SCAN.", "No lower state came from starting with parallel spins."]}, "run_times": {"relaxation_and_ground_state": ["The learned potential PET-MAD, first guess at the structure, which DFT may not use (8 atoms): 10 s on 4 vCPUs (AMD EPYC).", "Our DFT code, r²SCAN single point, 5 runs (8 atoms): from 12 s (256 k-points, light settings) to 30 s (784 k-points) on 4 vCPUs (Intel Xeon), summing to 94 s.", "Our DFT code, r²SCAN relaxation (8 atoms, 256 k-points, 4 steps): 29 s on 4 vCPUs (Intel Xeon).", "Our DFT code, r²SCAN single point with band energies (8 atoms, 392 k-points, bands at 154 k-points): 48 s on 4 vCPUs (Intel Xeon).", "Our DFT code, r²SCAN single point with density of states (8 atoms, 196 k-points, 1,568-point k-mesh for the density of states): 32 s on 4 vCPUs (Intel Xeon).", "Our DFT code, r²SCAN+SOC single point with density of states (8 atoms, 196 k-points, 1,568-point k-mesh for the density of states): 28 s on 16 vCPUs (Intel Xeon).", "Together these used 22 vCPU-minutes."]}}